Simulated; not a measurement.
{"formula": "Ca2InSn", "space_group": "P4/mmm", "property": "Mössbauer parameters", "of": {"nucleus": "119Sn"}, "method": {"name": "r²SCAN", "program": "dft", "known_error": "In our tests its isomer shifts missed 27 measured ones by 0.12 mm/s on average, and its splittings were typically a quarter off, and too large for tin(II)."}, "notes": ["The parameters are for atoms at rest. Velocities are for the γ ray of 23.87 keV. The splitting has the sign of eQVzz, for the excited level's tabulated quadrupole moment Q of −132 mb (Stone, IAEA, INDC(NDS)-0833, 2021).", "The isomer shift is against CaSnO₃ or SnO₂, from the density at the nucleus by a straight line that is fitted to the measured shifts of 27 sites. How well it ranks similar crystals hasn't been tested.", "Spin–orbit coupling is left out, which can move the gradients at and beside In and Sn. In our tests it moved some heavy elements' by next to nothing, and Bi's in Bi₂Se₃ by over half."], "values": {"sites": {"Sn": {"isomer_shift_mm_per_s": 2.24, "quadrupole_splitting_mm_per_s": 0.11, "Vzz_1e21_V_per_m2": -1.39, "asymmetry": 0, "Vzz_axis": "along c"}}}, "structure": {"cell": {"a": 3.884, "c": 7.514}, "sites": [["Ca", "2g", 0, 0, 0.2532], ["In", "1c", 0.5, 0.5, 0], ["Sn", "1d", 0.5, 0.5, 0.5]], "relaxed_in": "r²SCAN", "starting_structure": "a calculated one from the Alexandria database"}, "ground_state": {"method": "r²SCAN", "program": "dft", "energy_above_hull_meV_per_atom": 82, "magnetic_order": "none"}, "notes_on_the_results": {"notes": ["At Sn, a coarser mesh of k-points changes the quadrupole splitting by 0.01 mm/s.", "By Löwdin's projections, Sn's valence shell holds 1.51 s and 3.03 p electrons, of which the p orbital along the axis of Vzz holds 1.01 electrons, and the two across it 1.01 each on average. These counts move charge from anions to cations, so they compare only between sites with like neighbours, and to about 0.03 electron. In our tests an imbalance of under 0.2 electron followed the gradient poorly. In a few test crystals an s electron was worth about +3.6 mm/s of shift, and a p electron −0.4.", "The remaining notes are on the crystal's structure and ground state.", "Another structure of this formula, one from Alexandria in space group P2_1/m, lies 64 meV per atom below the crystal."]}, "run_times": {"this_property": ["r²SCAN single point with electric field gradients (4 atoms, 8,820 k-points): 7 s on 16 vCPUs (AMD EPYC).", "r²SCAN single point with electric field gradients (4 atoms, 3,388 k-points): 13 s on 4 vCPUs (AMD EPYC).", "r²SCAN single point (4 atoms, 1,728 k-points): 12 s on 4 vCPUs (AMD EPYC).", "Together these used 3.5 vCPU-minutes."]}}